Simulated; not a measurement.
{"formula": "YSc2In3Se6", "space_group": "C2/m", "property": "point defect", "of": {"defect": "N on Se's site", "site": ["Se", "8j", 0.2414, 0.1733, 0.2053]}, "method": {"name": "HSE06 supercell at one k-point, with the atoms held where r²SCAN+rVV10 left them after a search in PBEsol, and corrected for its size", "program": "VASP 6.6.1, with our DFT code for the band gap and the permittivities, and pydefect 0.10.1 for the correction"}, "notes": ["Only the nearest neighbours are listed, so longer bonds may be left out.", "A shallow level's depth isn't the hybrid's own, since the model takes its mass and permittivity from the study in r²SCAN."], "caution": "Some of these results are doubtful; see the notes after them.", "structure": {"cell": {"a": 6.879, "b": 11.895, "c": 7.959, "beta": 106.67}, "sites": [["Y", "2a", 0, 0, 0], ["Sc", "4g", 0, 0.3332, 0], ["In", "2d", 0, 0.5, 0.5], ["In", "4h", 0, 0.1625, 0.5], ["Se", "4i", 0.2799, 0, 0.7994], ["Se", "8j", 0.2414, 0.1733, 0.2053]], "relaxed_in": "r²SCAN+rVV10", "starting_structure": "a calculated one from the Alexandria database"}, "values": {"host_band_gap_eV": 0.73, "stable_charges": [0, -1], "transition_levels": [{"charges": "0/-1", "above_valence_band_eV": 0.0, "below_conduction_band_eV": 0.73, "kind": "shallow acceptor"}]}, "ground_state": {"method": "r²SCAN+rVV10", "program": "our DFT code", "energy_above_hull_meV_per_atom": 40, "magnetic_order": "none"}, "notes_on_the_results": {"notes": ["Charges from +1 to −1 were calculated, in a supercell of 48 atoms whose images lie 11.2 Å apart. There, at one mean-value k-point, away from Γ, VASP relaxed ten defect structures with PBEsol, and then, with r²SCAN+rVV10, the best at each charge that the defect held. A relaxation stops, often at its first step in the second functional, once it is predicted to gain under 4 meV more in the first or 8 meV in the second, and that gain is counted. One that runs out of steps may have up to 50 meV left. The size correction (after Kumagai and Oba) uses a static permittivity of 30 to 54 by axis. Of two sites it is on the one that is lowest at a charge of −1, by 0.02 eV in PBEsol. Its other charges were started only there, and on another site its levels may differ.", "VASP then ran HSE06 on two of the defect's structures and on the perfect cell, with the atoms held. Those are the states that were stable in r²SCAN or might become so, and the hybrid hasn't tested any other charge. The valence-band top is the perfect cell's highest level, moved by r²SCAN's step from its k-point to the true top, and the gap of 0.7 eV is HSE06's by our DFT code.", "As the Fermi level rises through the gap, the defect's charge goes from 0 to −1. (0/−1) is shallow: no deeper state of its hole was found, and a hydrogen-like model with a calculated band mass of 0.22 free-electron masses binds it by under 0.01 eV. No positive state was found to be stable in the gap.", "Counting from the valence-band top, the study from r²SCAN+rVV10's energies, in the same gap, has (0/−1) shallow, under 0.01 eV from the valence-band top by a hydrogen-like model.", "At a charge of −1, it has 2 Sc at 2.06 Å, 1 Y at 2.26 Å and 1 In at 2.39 Å, where Se had 2 Sc at 2.74 Å, 1 Y at 2.85 Å and 3 In at 3.18 to 3.24 Å (of which 2 In are now 4.04 Å away), and lies 0.9 Å off the site, and one In atom has moved 1.4 Å towards the defect's site.", "In HSE06 some of the charge is in a band at a charge of 0, so that state is left out.", "These further numbers aren't settled. A state at a charge of 0 isn't counted, since some of the charge is in a band. If it is counted, then by HSE06's own states, at 0 and −1, (0/−1) lies 0.58 eV inside the valence band. The energy of so spread a hole depends on the cell. At its one k-point, the perfect crystal's highest filled level lies 0.74 eV below the valence-band top, and the hole gains up to 0.10 eV by exchange with itself.", "The remaining notes are on the crystal's structure and ground state.", "In r²SCAN+rVV10, a gap as narrow as this crystal's is often half the real one, or less."], "on_the_method": {"known_error": "Only two deep acceptors' levels were checked, which were 0.06 and 0.13 eV deeper than measured."}}, "run_times": {"this_property": ["Our DFT code, r²SCAN single point (12 atoms, 30 k-points): 13 s on 4 vCPUs (AMD EPYC).", "Our DFT code, r²SCAN single point (12 atoms, 160 k-points): 11 s on 16 vCPUs (AMD EPYC).", "Our DFT code, r²SCAN single point with band energies, 2 runs (12 atoms, 84 k-points): 10 s (bands at 36 k-points) and 17 s (bands at 135 k-points) on 16 vCPUs (AMD EPYC).", "Our DFT code, HSE06 single point with band energies (12 atoms, 48 k-points, bands at 4 k-points): 3.6 min on 16 vCPUs (AMD EPYC).", "Our DFT code, r²SCAN single point with band energies (12 atoms, 63 k-points, bands at 4 k-points): 14 s on 4 vCPUs (AMD EPYC).", "Our DFT code, r²SCAN DFPT Γ-point phonons, permittivity and Born charges with their ground state (12 atoms, 84 k-points, 525-point k-mesh for the density and further k-points of its own for the field's response): 5.2 min on 16 vCPUs (AMD EPYC).", "pydefect, finite-size charge corrections, 10 runs: 2 to 3 s each on 4 vCPUs, summing to 22 s.", "Its runs, timed or not, include those on the perfect crystal, and the semilocal search for the defect's structures."]}}